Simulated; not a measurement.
{"formula": "CaY3Ir", "space_group": "P2_1/m", "property": "orbital make-up of the electronic states", "method": {"name": "r²SCAN, with Löwdin's projections of the states", "program": "our DFT code", "known_error": "In our tests on 61 crystals, our DFT code and VASP agreed within 0.05 eV on a centre and 1 point on a share nine times in ten, but another choice of orbitals often changes a share by 10 to 60% of itself, and typically moves a centre by 0.1 eV, or by 0.3 for an early metal's d and 0.7 for a metal's p."}, "notes": ["Our DFT code projects the states on free atoms' orbitals, made orthogonal by Löwdin's method, and our own script averages over energy, so counts and shares are approximate.", "A shell's centre is the mean energy of the middle 80% of its filled states, over all its element's atoms, and its marks are the means around their 10% and 90% points. Its count includes its share of the bonds, so a formally empty shell has one too.", "Energies are from the Fermi level, and states are counted down to −12 eV, or −17 for Y 4d. A shell may have gaps between its marks, so its centre is a mean and needn't be a level. Weight in a distant band can pull a mark far out, and the centre too.", "Densities of states are of both spins, and are converged to about 5%, except beside narrow peaks and in dips. Those at the Fermi level are averaged over about 0.1 eV, so beside a steep edge they take in its tail.", "The rest of the states lies in shells that aren't named, such as most elements' outer s, or in no orbital, as between the atoms. Most metals' empty p shells aren't projected on, so their neighbours' counts and shares take in part of that weight.", "The empty d shell of Ca is projected on for the shares, and not for the counts.", "The d shells of Ca and Y are wide enough to take in part of the neighbours' states, so their weight in the filled states and at the Fermi level can be too high.", "These states are calculated without spin–orbit coupling, which would split Ir 5d."], "caution": "The crystal's structure or ground state is in some doubt; see the notes after the results.", "structure": {"cell": {"a": 9.053, "b": 3.758, "c": 9.273, "beta": 104.63}, "sites": [["Ca", "2e", 0.0243, 0.25, 0.1855], ["Y", "2e", 0.1998, 0.25, 0.5844], ["Y", "2e", 0.3394, 0.25, 0.9764], ["Y", "2e", 0.5958, 0.25, 0.6658], ["Ir", "2e", 0.5962, 0.25, 0.2359]], "relaxed_in": "r²SCAN", "starting_structure": "a calculated one from the Open Quantum Materials Database"}, "values": {"filled_shells": {"Y 4d": {"electrons_per_atom": 2.1, "centre_eV": -1.64, "lower_mark_eV": -3.4, "upper_mark_eV": -0.2}, "Ir 5d": {"electrons_per_atom": 8.1, "centre_eV": -2.79, "lower_mark_eV": -3.3, "upper_mark_eV": -1.9}}, "states_at_the_fermi_level_per_eV_per_atom": 0.86, "mean_states_per_eV_per_atom_in_ranges_from_the_fermi_level": {"−1.5 to 0 eV": 0.74, "−0.3 to 0 eV": 0.96, "0 to 0.3 eV": 0.97, "0 to 1.5 eV": 1.11}, "shares_at_the_fermi_level_percent": {"Y 4d": 62, "Ca 3d": 16, "Ir 5d": 4, "the rest": 18}, "states_at_the_fermi_level_per_eV_per_atom_of_its_element": {"Ca 3d": 0.67, "Y 4d": 0.89, "Ir 5d": 0.18}}, "ground_state": {"method": "r²SCAN", "program": "our DFT code", "energy_above_hull_meV_per_atom": 48, "magnetic_order": "ferromagnetic", "kind_of_order_is_decided_in_this_method": false}, "notes_on_the_results": {"notes": ["Within 1.5 eV of the Fermi level the density of states, per eV and atom and averaged over about 0.1 eV, is highest (1.26) at +0.55 eV. Within 1.5 eV of the Fermi level it is lowest (0.59) at the lower end of that range.", "The remaining notes are on the crystal's structure and ground state.", "DFT often gives a metal weak moments that the real one lacks, so this one's may not be real."]}, "run_times": {"this_property": ["Our DFT code, r²SCAN single point with density of states, 2 runs (10 atoms, 160 k-points, 1,152-point k-mesh for the density of states, spin-polarised): 2.3 to 2.5 min each on 16 vCPUs (AMD EPYC).", "Our DFT code, r²SCAN single point with density of states, 2 runs (10 atoms, 504 k-points, 1,152-point k-mesh for the density of states, spin-polarised): 6.4 to 7.7 min each on 32 vCPUs (AMD EPYC).", "Together these used 8.8 vCPU-hours.", "Of these, the runs added for the analysis of the shells (methods run: r²SCAN) used 4.7 vCPU-hours.", "Of these, the runs added for the analysis of the Fermi level (methods run: r²SCAN) used 4.1 vCPU-hours.", "A calculation may also rest on runs that weren't added for it."]}}